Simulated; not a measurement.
{"formula": "Ca3Au2Ge3", "space_group": "Cmcm", "property": "relaxed structure and formation energy", "method": {"name": "r²SCAN", "program": "our DFT code", "known_error": "On alloys and other crystals with few anions or none in our tests, it missed measured formation enthalpies by 0.05 eV per atom and volumes by 1.5% on average. Its competing phases and elements may have used any of our builds. Put on one zero, their energies agreed within 0.13 meV per atom in nine of ten, but about one magnetic run in fifty ended in another state."}, "notes": ["A learned potential took the relaxation's first steps, and DFT finished it. No distortion of lower symmetry was looked for, except any that an order of spins or orbitals brings, so the crystal may be unstable against one.", "The values with spin–orbit coupling rest on a further run, with no atom moved. All the others leave it out. In our tests on six compounds, our DFT code and VASP differed by 0.01 eV per atom on average in the coupling's effect on the formation energy.", "The hull is built from a list of measured and predicted phases of these elements, in the same method. Most of those were relaxed by a learned potential and then loosely by DFT, which in a few left the potential's cell as it was.", "In our tests the cohesive energies of 22 transition metals missed by 0.4 eV per atom on average, and a compound carries its elements' errors in proportion.", "The states at the Fermi level are averaged over about 0.1 eV.", "A label such as Ca1 counts that element's sites, in the structure's order.", "The formation energy is relative to fcc Ca, fcc Au and diamond Ge.", "Our list of phases has no other structure of this formula, so none was compared."], "values": {"formation_energy_eV_per_atom": -0.751, "energy_above_hull_meV_per_atom": 30, "cohesive_energy_eV_per_atom": 3.84, "band_gap_eV": 0.0, "states_at_fermi_level_per_eV_per_atom": 0.34, "unenhanced_sommerfeld_coefficient_mJ_per_K2_per_mol_of_atoms": 0.8, "density_g_per_cm3": 6.88, "volume_Å3_per_atom": 22.1, "magnetic_order": "none", "formation_energy_with_spin_orbit_eV_per_atom": -0.764, "band_gap_with_spin_orbit_eV": 0.0, "states_at_fermi_level_with_spin_orbit_per_eV_per_atom": 0.34, "dimensions_of_bonding": 3, "is_polar": false, "nearest_neighbours_Å": {"Ge–Ge": 2.51, "Au–Ge": 2.6, "Ca–Ge": 3.1}, "neighbours": {"Ca1": "5 Ge (1 at 3.13, 2 at 3.14 and 2 at 3.19 Å), 4 Au at 3.19 Å and 6 Ca (2 at 3.61 and 4 at 3.88 Å)", "Ca2": "7 Ge at 3.10 to 3.34 Å, 4 Au (1 at 3.12, 2 at 3.15 and 1 at 3.31 Å) and 4 Ca (1 at 3.61, 2 at 3.88 and 1 at 3.93 Å)", "Au": "4 Ge (2 at 2.60, 1 at 2.64 and 1 at 3.02 Å) and 6 Ca at 3.12 to 3.31 Å", "Ge1": "2 Au at 2.64 Å (111° apart) and 7 Ca (5 at 3.13 and 2 at 3.14 Å)", "Ge2": "1 Ge at 2.51 Å, 3 Au (2 at 2.60 and 1 at 3.02 Å) and 6 Ca at 3.10 to 3.34 Å"}, "lowest_mixture_of_other_formulas": [{"formula": "CaAuGe", "space_group": "Pnma", "share_of_atoms": 0.562, "formation_energy_eV_per_atom": -0.788, "structure_is_from": "the Materials Project"}, {"formula": "Ca3AuGe3", "space_group": "C2/m", "share_of_atoms": 0.438, "formation_energy_eV_per_atom": -0.773, "structure_is_from": "Alexandria"}], "energy_above_that_mixture_meV_per_atom": 30}, "structure": {"cell": {"a": 4.447, "b": 10.701, "c": 14.859}, "sites": [["Ca", "4c", 0, 0.1225, 0.25], ["Ca", "8f", 0, 0.3978, 0.1097], ["Au", "8f", 0, 0.3107, 0.6041], ["Ge", "4c", 0, 0.8297, 0.25], ["Ge", "8f", 0, 0.1061, 0.0357]], "relaxed_in": "r²SCAN", "before_relaxation": {"source": "a calculated one from the Alexandria database", "space_group": "Cmcm", "cell": {"a": 4.493, "b": 10.778, "c": 14.951}, "sites": [["Ca", "4c", 0, 0.1256, 0.25], ["Ca", "8f", 0, 0.4005, 0.1104], ["Au", "8f", 0, 0.3079, 0.6038], ["Ge", "4c", 0, 0.8342, 0.25], ["Ge", "8f", 0, 0.1074, 0.0351]]}}, "notes_on_the_results": {"notes": ["The relaxed crystal is itself among the listed phases, one from Alexandria.", "No moments survive from a start with parallel spins."]}, "run_times": {"relaxation_and_ground_state": ["The learned potential PET-MAD, first guess at the structure, which DFT may not use (16 atoms): 13 s on 4 vCPUs (AMD EPYC).", "Our DFT code, r²SCAN single point, 4 runs (16 atoms): from 29 s (96 k-points, light settings) to 42 s (288 k-points) on 4 vCPUs, summing to 2.2 min.", "Our DFT code, r²SCAN relaxation (16 atoms, 120 k-points, 6 steps): 42 s on 4 vCPUs (AMD EPYC 9R45).", "Our DFT code, r²SCAN single point with band energies (16 atoms, 180 k-points, bands at 150 k-points): 71 s on 4 vCPUs (Intel Xeon 6975P-C).", "Our DFT code, r²SCAN single point with density of states (16 atoms, 54 k-points, 432-point k-mesh for the density of states): 1.9 min on 4 vCPUs (Intel Xeon Platinum 8124M).", "Our DFT code, r²SCAN+SOC single point with density of states (16 atoms, 54 k-points, 432-point k-mesh for the density of states): 46 s on 16 vCPUs (AMD EPYC 9R45).", "Together these used 37 vCPU-minutes."]}}